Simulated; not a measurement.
{"formula": "Ti4Ir3", "space_group": "P-1", "property": "relaxed structure and formation energy", "method": {"name": "r²SCAN", "program": "dft", "known_error": "On alloys and other crystals with few anions or none in our tests, it missed measured formation enthalpies by 0.05 eV per atom and volumes by 1.5% on average. Its competing phases and elements may have used any of our builds. Put on one zero, their energies agreed within 0.13 meV per atom in nine of ten, but about one magnetic run in fifty ended in another state."}, "notes": ["The values with spin–orbit coupling rest on a further run, with no atom moved. All the others leave it out.", "The hull is built from a list of measured and predicted phases of these elements, in the same method. Most of those were relaxed by a learned potential and then loosely by DFT, which in a few left the potential's cell as it was.", "In our tests the cohesive energies of 22 transition metals missed by 0.4 eV per atom on average, and a compound carries its elements' errors in proportion.", "The states at the Fermi level are averaged over about 0.1 eV.", "A label such as Ti1 counts that element's sites, in the structure's order.", "The formation energy is relative to ω-Ti (lower in r²SCAN than its usual form) and fcc Ir."], "values": {"formation_energy_eV_per_atom": -0.859, "energy_above_hull_meV_per_atom": 22, "cohesive_energy_eV_per_atom": 6.59, "band_gap_eV": 0.0, "states_at_fermi_level_per_eV_per_atom": 0.54, "unenhanced_sommerfeld_coefficient_mJ_per_K2_per_mol_of_atoms": 1.27, "density_g_per_cm3": 12.2, "volume_Å3_per_atom": 14.93, "magnetic_order": "none", "formation_energy_with_spin_orbit_eV_per_atom": -0.856, "band_gap_with_spin_orbit_eV": 0.0, "states_at_fermi_level_with_spin_orbit_per_eV_per_atom": 0.52, "dimensions_of_bonding": 3, "is_polar": false, "nearest_neighbours_Å": {"Ti–Ir": 2.6, "Ti–Ti": 2.67}, "neighbours": {"Ti1": "8 Ti (2 at 2.67, 2 at 2.68 and 4 at 2.70 Å) and 6 Ir (2 at 3.05, 2 at 3.08 and 2 at 3.20 Å)", "Ti2": "6 Ir (2 at 2.61, 2 at 2.66 and 2 at 2.72 Å) and 8 Ti (2 at 2.68 and 6 at 3.07 to 3.24 Å)", "Ti3 and Ti4": "7 Ir at 2.66 to 2.79 Å and 7 Ti at 2.67 to 3.29 Å", "Ti5": "7 Ir at 2.60 to 2.73 Å and 7 Ti (1 at 2.70 and 6 at 3.06 to 3.24 Å)", "Ir1 and Ir2": "9 Ti at 2.60 to 3.08 Å and 4 Ir at 3.02 to 3.10 Å", "Ir3": "9 Ti (8 at 2.66 to 2.74 and 1 at 3.20 Å) and 4 Ir (2 at 3.02 and 2 at 3.03 Å)"}, "lowest_mixture_of_other_formulas": [{"formula": "TiIr", "space_group": "Cmmm", "share_of_atoms": 0.571, "formation_energy_eV_per_atom": -0.957, "structure_is_from": "OQMD"}, {"formula": "Ti2Ir", "space_group": "I4/mmm", "share_of_atoms": 0.429, "formation_energy_eV_per_atom": -0.781, "structure_is_by_analogy": true}], "energy_above_that_mixture_meV_per_atom": 22}, "structure": {"cell": {"a": 5.37, "b": 6.81, "c": 6.872, "alpha": 113.33, "beta": 102.47, "gamma": 104.39}, "sites": [["Ti", "1a", 0, 0, 0], ["Ti", "1d", 0.5, 0, 0], ["Ti", "2i", 0.0699, 0.28, 0.432], ["Ti", "2i", 0.198, 0.8639, 0.2944], ["Ti", "2i", 0.3509, 0.4311, 0.1447], ["Ir", "2i", 0.1397, 0.5681, 0.8537], ["Ir", "2i", 0.3189, 0.1562, 0.7311], ["Ir", "2i", 0.433, 0.7153, 0.577]], "relaxed_in": "r²SCAN", "before_relaxation": {"source": "a calculated one from the Alexandria database", "space_group": "P-1", "cell": {"a": 5.401, "b": 6.838, "c": 6.907, "alpha": 113.3, "beta": 102.47, "gamma": 104.47}, "sites": [["Ti", "1a", 0, 0, 0], ["Ti", "1d", 0.5, 0, 0], ["Ti", "2i", 0.0696, 0.2804, 0.4314], ["Ti", "2i", 0.1989, 0.8629, 0.2933], ["Ti", "2i", 0.3505, 0.4307, 0.1443], ["Ir", "2i", 0.1404, 0.5687, 0.854], ["Ir", "2i", 0.3156, 0.1544, 0.7294], ["Ir", "2i", 0.4343, 0.7158, 0.5775]]}}, "notes_on_the_results": {"notes": ["DFT reaches this structure both by itself and after a learned potential has taken the relaxation's first steps. No distortion of lower symmetry was looked for, except any that an order of spins or orbitals brings, so the crystal may be unstable against one.", "No other structure of this formula was found to lie lower.", "No lower state came from starting with parallel or opposed spins."]}, "run_times": {"relaxation_and_ground_state": ["The learned potential PET-MAD, first guess at the structure, which DFT may not use (14 atoms): 10 s on 4 vCPUs (AMD EPYC).", "r²SCAN single point, 14 runs: from 22 s (14 atoms, 175 k-points, light settings) to 3.9 min (28 atoms, 100 k-points, spin-polarised, light settings) on 4 vCPUs, summing to 24 min.", "r²SCAN single point (14 atoms, 441 k-points): 3 s on one H100 GPU.", "r²SCAN relaxation (14 atoms, 210 k-points, 10 steps): 5 s on one H100 GPU.", "r²SCAN relaxation (14 atoms, 80 k-points, 7 steps): 41 s on 4 vCPUs (Intel Xeon 6975P-C).", "r²SCAN single point with band energies (14 atoms, 240 k-points, bands at 574 k-points): 90 s on 4 vCPUs (AMD EPYC 9R45).", "r²SCAN single point with density of states (14 atoms, 120 k-points, 960-point k-mesh for the density of states): 4 s on one H100 GPU.", "r²SCAN+SOC single point with density of states (14 atoms, 120 k-points, 960-point k-mesh for the density of states): 6 s on one H100 GPU.", "Together these used 1.8 vCPU-hours and 18 s of an H100."]}}